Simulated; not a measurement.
{"formula": "Sr2Bi2Se5", "space_group": "P-3m1", "property": "refractive index and optical absorption", "method": {"name": "r²SCAN+rVV10 by independent particles, moved to HSE06's gap, without excitons, local fields, phonons or spin–orbit coupling", "program": "dft", "known_error": "In our test on PbTe, whose gap spin–orbit coupling nearly closes, this method falsely made it a solar cell of 28% efficiency."}, "notes": ["Local fields would lower the index and the absorption most for light polarised perpendicular to its layers. In our tests on four layered semiconductors, that index less the one within the layers was 0.2 to 0.6 too high, so a large birefringence may be half the real one, and a small one many times too small or of the wrong sign. If p, d or f levels of Bi form a band edge, spin–orbit coupling mixes them, which can brighten a weak or forbidden transition, though not one that parity forbids, and can shrink the spread between polarisations.", "The onsets share the error of HSE06's gap. In our tests on 56 compounds of Tl, Pb or Bi, HSE06 without spin–orbit coupling missed the measured gap by 0.5 eV on average, and was usually too wide.", "The remaining notes are on the crystal's structure and ground state.", "The ground state's two gaps alone don't show whether spin–orbit coupling has inverted the bands.", "Without spin–orbit coupling, the gap in r²SCAN+rVV10 of a compound of Pb, Bi or Po can be far wider than the real one, as it is in PbTe and Bi₂Te₃.", "With spin–orbit coupling a gap in r²SCAN+rVV10 is usually too narrow, unless the bands are inverted, so it needn't be nearer the real one than the gap without."], "caution": "Some of these results are doubtful; see the notes after them.", "structure": {"cell": {"a": 4.27, "c": 16.909}, "sites": [["Sr", "2d", "1/3", "2/3", 0.1094], ["Bi", "2c", 0, 0, 0.3316], ["Se", "1a", 0, 0, 0], ["Se", "2d", "1/3", "2/3", 0.4189], ["Se", "2d", "1/3", "2/3", 0.7819]], "relaxed_in": "r²SCAN+rVV10", "starting_structure": "a calculated one, made by putting other elements into a structure from the Materials Project or the Crystallography Open Database and relaxing it with the learned potential PET-OMat"}, "values": {"refractive_index_at_long_wavelengths": 3.06, "electronic_permittivity": 9.36, "refractive_index_at_589_nm": 3.74, "refractive_index_at_589_nm_by_polarisation": {"across c": 3.91, "along c": 3.39}, "birefringence_at_long_wavelengths": 0.209, "birefringence_at_589_nm": 0.518, "abbe_number": null, "onset_of_direct_absorption_at_1_per_μm_eV": 1.85, "onset_above_band_gap_eV": 0.61, "onset_of_direct_absorption_at_10_per_μm_eV": 2.37, "direct_absorption_at_589_nm_per_μm": 2.6, "efficiency_of_an_ideal_solar_cell_0.5_μm_thick_by_direct_absorption_percent": 20.1}, "ground_state": {"method": "r²SCAN+rVV10", "program": "dft", "energy_above_hull_meV_per_atom": 36, "magnetic_order": "none"}, "notes_on_the_results": {"notes": ["Spin–orbit coupling takes much of HSE06's gap, so this spectrum, which lacks it, may be far from the real one.", "Every transition is moved up by 0.28 eV, which makes the least direct gap 1.24 eV, as in HSE06. That is also its band gap.", "The transition across r²SCAN+rVV10's least direct gap, at Γ, is weak: its Kane energy 2|p|²/m is 0.21 eV, as a mean over polarisations (0.00 across c and 0.62 along c). The first transition at that point whose mean Kane energy is 1 eV or more lies 0.97 eV higher.", "Direct absorption that is under 1 per μm, but can still matter in a thick piece, begins at the least direct gap of 1.24 eV.", "Some polarisation reaches 1 per μm at 1.58 eV, and at 1.95 eV all of them do, a spread of 0.37 eV. By axis, it is first reached at 1.95 eV across c and 1.58 eV along c.", "Up to 8 eV, the mean ε₂, smoothed, has peaks of 18 at 4.2 eV and 4.1 at 7.1 eV.", "Light of 589 nm lies above the direct gap, so the index there is the real part of a complex one, which we haven't tested and which can change fast with the wavelength. The mean index rises by 0.3433 from 656 to 486 nm, for an Abbe number of 8.0, which doesn't count, since the crystal absorbs at or near those wavelengths.", "Sunlight (AM1.5G) offers 38.1 mA/cm² above the band gap of 1.24 eV, of which a film 500 nm thick on a mirror, with no reflection at its front, absorbs 23.4. With only the radiative loss of a perfect absorber with that gap, a film's efficiency would be 20.1%.", "Spin–orbit coupling, which is left out, narrows the least direct gap by 0.65 eV, and may move the onsets by as much. The absorption at 589 nm could then be much stronger. A solar cell's efficiency could be far from this one."]}, "run_times": {"this_property": ["HSE06 single point (9 atoms, 98 k-points): 28 s on 16 vCPUs (AMD EPYC).", "r²SCAN+rVV10 single point with independent-particle optics, 2 runs (9 atoms, 144 k-points): 24 s (1 k-point for the optics, 25 empty bands) and 3.8 min (58 empty bands) on 4 vCPUs (AMD EPYC).", "Together these used 24 vCPU-minutes."]}}